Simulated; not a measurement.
{"formula": "Sr4RhZn3", "space_group": "Pmm2", "property": "phonon-limited electrical resistivity", "method": {"name": "Harmonic phonons and their coupling to the electrons by linear response in r²SCAN, without spin–orbit coupling, and then the Boltzmann equation, whose result our own script scales to the converged plasma energy", "program": "dft", "known_error": "In our tests it gave 0.35 to 1.6 times the measured resistivities of 37 compounds, and typically 0.85 times."}, "notes": ["The mesh of phonons stands for a supercell 12 Å wide. The electrons' smearing of 0.4 eV, with which the phonons were calculated, can hide a weak charge-density wave. For the sums over the Fermi surface, the phonons and their coupling were interpolated onto a much denser mesh.", "The resistivity that is given without an axis is the inverse of the conductivity's mean over directions, the mean free path is a mean too, and the plasma energy a root mean square.", "In our tests on 20 superconductors, λ in r²SCAN was typically 1.5 times the value inferred from experiment."], "caution": "Some of these results are doubtful; see the notes after them.", "structure": {"cell": {"a": 4.446, "b": 4.582, "c": 11.69}, "sites": [["Sr", "1a", 0, 0, 0], ["Sr", "1b", 0, 0.5, 0.4675], ["Sr", "1c", 0.5, 0, 0.6971], ["Sr", "1d", 0.5, 0.5, 0.2031], ["Rh", "1a", 0, 0, 0.2901], ["Zn", "1b", 0, 0.5, 0.7896], ["Zn", "1c", 0.5, 0, 0.3913], ["Zn", "1d", 0.5, 0.5, 0.8993]], "relaxed_in": "r²SCAN", "starting_structure": "a calculated one from the Alexandria database"}, "values": {"resistivity_300K_microohm_cm": 43, "resistivity_by_axis_300K_microohm_cm": {"a": 24, "b": 49, "c": 120}, "resistivity_rise_300K_percent_per_K": 0.34, "resistivity_77K_microohm_cm": 9.1, "resistivity_of_8nm_wire_along_best_of_three_axes_300K_microohm_cm": 32, "current_weighted_mean_free_path_300K_nm": 5.8, "drude_lifetime_300K_fs": 11, "electronic_thermal_conductivity_by_wiedemann_franz_300K_W_per_m_K": 17, "plasma_energy_eV": 3.2, "plasma_energy_by_axis_eV": {"a": 4.2, "b": 3.0, "c": 1.9}, "root_mean_square_fermi_speed_1e6_m_per_s": 0.45, "states_of_both_spins_at_fermi_level_per_eV_per_atom": 0.55, "electron_phonon_coupling_lambda": 0.35, "transport_electron_phonon_coupling": 0.36, "phonon_energy_below_which_half_of_the_transport_coupling_lies_meV": 9.5, "phonon_energy_below_which_half_of_the_resistivity_at_77K_lies_meV": 8.6}, "ground_state": {"method": "r²SCAN", "program": "dft", "energy_above_hull_meV_per_atom": 25, "magnetic_order": "none"}, "notes_on_the_results": {"notes": ["The density of states is averaged over much less than 0.1 eV, and a mean over that range differs from it.", "In μΩ cm, the resistivity is 1207 times the transport coupling, λ_tr, over the square of the plasma energy in eV, times 0.99 for how fully 300 K excites the phonons, and times 1.01 for the rest: the current favours the states that scatter least, and the bands change within kT of the Fermi level. The rise with temperature and the value at 77 K are by Ziman's formula, which at 77 K lay 10 to 80% above the full Boltzmann equation in our tests.", "The wire is a square one along a, the best of three directions at right angles, whose walls scatter every electron diffusely. Wires in other directions may differ: in our two tests on cubic metals, they gave up to 7% more in NiAl, and about twice as much in ReO₃.", "The mean free path isn't scaled to the converged plasma energy, and its convergence with the mesh for the Fermi surface wasn't checked. With an eighth of the points on the mesh for the Fermi surface, the resistivity comes out within 1%, and the wire's differs by 1%. The full mesh's density of states is within 3% of the converged one. The phonons' own mesh wasn't refined. The phonons were calculated directly at none of the wavevectors that would double the primitive cell, so an instability there could be missed."]}, "run_times": {"this_property": ["r²SCAN single point, 2 runs (8 atoms): 24 s (36 k-points) and 50 s (384 k-points) on 4 vCPUs (Intel Xeon).", "r²SCAN relaxation (8 atoms, 168 k-points, 2 steps): 9 s on 16 vCPUs (Intel Xeon).", "r²SCAN DFPT electron–phonon coupling with its ground state, Boltzmann resistivity and Eliashberg equations (8 atoms, 243 k-points, 9-point q-mesh, 4,608-point fine k- and q-mesh): 18 min on 60 vCPUs (Intel Xeon).", "Together these used 18 vCPU-hours."]}}